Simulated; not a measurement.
{"material": "amorphous SiO₂/largely crystalline HfO₂ with an oxide layer of 50% Mo and 50% Y", "family": "dipole layers between amorphous silica and largely crystalline hafnia", "design": {"dopant": "Y", "codopant": "Mo", "share": 50}, "added_cations_1e14_per_cm2": {"Mo": 3.63, "Y": 3.63}, "method": "Learned potentials made this structure. NEP89 quenched the two films, and PET-MAD relaxed them, and then, with every mass set to 25 u, melted the middle of the stack at 5000 K, held it at 3200 K for 4.5 ps, cooled it to 1400 K in 9 ps and then to 100 K, and relaxed it. r²SCAN at 500 eV (PAW, Γ point, dipole correction) then relaxed it for up to 12 steps, towards 0.12 eV/Å. Atoms tagged 0 stayed where the potentials put them, and those tagged 2 moved as one body. The undoped stacks' and crystalline oxides' values were calculated beforehand in the DFT code, with the same PAW files. A threshold shift is the vacuum step of a blank, which is the same stack with a layer of HfO₂, less this stack's.", "check_against_measurements": "This method missed its check: for six elements, differences between mean shifts were 0.32 V off, where 0.25 was allowed and predicting no change gives 0.44. That supports a large change's direction, and not its size. The other quantities are unchecked. No measured shift was compared for Mo. Measured with Y alone, in other stacks: −0.14 V for 0.1 nm of its oxide, and −0.22 V for 0.7 nm (Zheng et al., IEEE Transactions on Electron Devices, 2022).", "limits": "There is no silicon channel, gate metal or fixed charge, and the layer was put at the interface by hand. The potentials have no explicit long-range electrostatics. PET-MAD's energies favour large dipoles more than r²SCAN's do, so it probably exaggerates differences between layers. The slab's free faces can set its gap. The melt's height is fixed by an assumed volume for each oxide, which the added thickness mostly repeats.", "note": "This is one small glass. Its step scatters from glass to glass by 0.6 to 1.2 V, depending on the layer, so only the mean of many is a prediction. A state's shares are as the DFT code divides it among the atoms, and another division would give other shares.", "zero_of_the_shifts": "The blank only adds HfO₂ to HfO₂, which should shift nothing, yet its vacuum step lies 0.26 ± 0.05 V from that of the stack with no layer, for an unknown cause. So the zero of these shifts is unsure by about that much, and those from the blank were mostly more negative than the measured ones. This layer's mean shift is negative from the blank and positive from the stack with no layer, so the calculation doesn't show which way it moves a threshold.", "threshold_shift_of_all_cells_V": {"mean": -0.226, "standard_error": 0.074, "cells": 128, "mean_from_the_stack_with_no_layer": 0.039}, "r2SCAN": {"vacuum_step_hafnia_less_silica_eV": -2.411, "slab_gap_eV": 1.455, "highest_filled_state_shares": {"Si": 0.04, "O": 0.94, "Hf": 0.0, "Y": 0.02, "Mo": 0.0}, "lowest_empty_state_shares": {"Si": 0.0, "O": 0.36, "Hf": 0.04, "Y": 0.01, "Mo": 0.6}, "threshold_shift_V": 1.006, "largest_force_left_eV_per_angstrom": 0.08, "dopants": {"Mo": {"effective_coordination_number": 4.41, "oxygen_bond_angstrom": 1.815, "share_of_its_oxygens_on_Si": 0.0, "share_of_its_oxygens_on_Hf": 0.63}, "Y": {"effective_coordination_number": 5.03, "oxygen_bond_angstrom": 2.233, "share_of_its_oxygens_on_Si": 0.43, "share_of_its_oxygens_on_Hf": 0.33}}, "Si_O_Si_bridges": 44, "oxygens_on_one_Si": 8, "O_O_bonds": 0}, "structure_from_the_learned_potentials": {"cell_angstrom": [10.5, 10.5, 30.0], "elements": "Si O Si O O Si Si O Si O O O O Si O Si O O O O Si O Si O O Si Si Si O O O O Si O O Si O O O Si O O O Si O Si O O O O O O O Si Si O O O O O O O Si Si Si O Si O O Si O O O Hf O O O Hf Hf O Hf O O O O O O O O O O Hf O O O Hf O O O Hf O O O O O Hf O O O Hf O Hf O Hf Hf O Hf O O O O O Hf Hf O Hf Hf O O O Hf O Hf Hf O O Hf O O O Hf O Hf Hf O O O O O Y O Y Mo O Mo O O O Y O O O O Mo O Mo O O O Y", "tags": "00001100011011111111101000011110101011010100110101001100111000000000110012211121221212212221111111212211222122122122121112221111221221122122211111111111111111111111111111", "positions_angstrom": [[4.75, 7.036, 8.716], [2.42, 5.132, 5.97], [0.911, 1.338, 6.235], [9.968, 1.146, 5.466], [7.988, 1.916, 15.472], [7.432, 5.779, 9.431], [4.015, 5.354, 6.348], [6.361, 6.863, 8.926], [9.177, 10.267, 5.899], [10.043, 8.15, 9.536], [5.444, 1.01, 11.902], [8.077, 5.046, 8.069], [1.785, 10.269, 13.98], [4.214, 0.412, 10.992], [6.801, 4.687, 10.466], [2.288, 10.236, 15.614], [2.623, 4.389, 10.681], [6.533, 10.122, 14.621], [4.472, 0.933, 9.473], [2.095, 8.693, 9.683], [1.546, 4.673, 9.54], [4.184, 5.686, 7.957], [3.179, 8.222, 10.83], [8.884, 2.545, 8.181], [4.571, 6.675, 5.56], [6.017, 2.934, 6.323], [1.333, 4.062, 6.564], [6.981, 1.206, 11.41], [2.455, 7.878, 12.197], [6.172, 4.308, 13.154], [4.363, 9.316, 11.041], [9.097, 10.41, 7.539], [10.224, 4.924, 11.837], [2.568, 8.235, 5.579], [2.726, 0.701, 11.534], [8.727, 3.839, 7.208], [3.754, 9.631, 15.594], [7.035, 1.078, 9.794], [7.56, 3.459, 6.118], [9.545, 7.604, 10.942], [10.188, 4.301, 6.57], [7.563, 2.607, 11.84], [1.618, 2.688, 5.729], [0.97, 7.788, 8.932], [1.385, 6.244, 9.081], [9.631, 0.093, 11.488], [4.386, 8.223, 7.656], [0.044, 4.425, 10.295], [6.209, 0.022, 7.575], [9.778, 0.61, 9.956], [0.701, 8.116, 7.397], [10.209, 9.089, 5.379], [0.232, 0.898, 12.34], [1.793, 1.004, 12.849], [6.171, 10.5, 5.945], [0.667, 1.459, 7.835], [8.279, 6.738, 10.476], [2.373, 2.322, 13.481], [4.04, 7.028, 10.15], [5.818, 1.536, 5.484], [7.659, 10.104, 5.369], [1.819, 3.884, 8.085], [4.148, 8.184, 6.033], [5.887, 1.155, 8.685], [1.2, 8.951, 6.093], [4.926, 4.071, 5.93], [9.696, 1.158, 8.425], [5.078, 9.391, 5.444], [10.459, 6.606, 11.846], [7.248, 4.169, 11.961], [1.77, 10.483, 6.105], [5.759, 2.565, 7.894], [2.399, 1.229, 16.285], [4.261, 2.554, 24.207], [0.26, 9.558, 22.618], [7.291, 4.327, 21.029], [1.754, 2.294, 19.014], [3.227, 9.676, 20.569], [6.927, 7.804, 23.104], [7.321, 9.619, 19.157], [4.263, 6.052, 24.206], [3.118, 0.804, 24.628], [9.956, 10.047, 18.77], [5.56, 7.802, 24.576], [2.558, 7.822, 21.019], [0.263, 6.056, 22.618], [5.511, 9.556, 22.62], [6.312, 7.88, 17.145], [0.308, 4.304, 24.573], [8.037, 2.554, 22.815], [8.039, 6.054, 22.813], [0.736, 4.174, 18.864], [4.402, 4.164, 20.384], [7.296, 7.826, 21.016], [7.361, 6.004, 19.076], [3.087, 5.929, 20.47], [3.647, 6.917, 16.768], [9.7, 4.466, 20.219], [8.367, 4.304, 24.626], [8.61, 6.106, 20.648], [5.508, 2.555, 22.62], [3.119, 7.805, 24.628], [1.863, 0.838, 21.009], [9.714, 7.75, 20.129], [0.258, 2.553, 22.615], [9.512, 2.553, 24.203], [3.116, 4.305, 24.631], [4.415, 0.876, 20.821], [5.558, 4.303, 24.576], [9.515, 9.553, 24.206], [6.974, 2.634, 19.163], [9.512, 6.053, 24.203], [0.311, 0.805, 24.575], [5.939, 4.495, 19.096], [1.676, 4.304, 23.102], [2.789, 9.555, 22.816], [5.92, 0.73, 19.353], [5.511, 6.054, 22.619], [2.313, 4.198, 17.32], [9.17, 7.368, 17.281], [9.955, 4.604, 17.329], [8.369, 0.806, 24.631], [4.263, 9.554, 24.205], [6.926, 0.804, 23.105], [3.633, 4.272, 15.223], [8.642, 9.438, 20.568], [6.172, 7.838, 18.996], [5.198, 2.329, 15.329], [2.786, 2.555, 22.817], [2.79, 6.053, 22.816], [3.283, 2.502, 20.422], [5.559, 0.806, 24.577], [1.675, 0.803, 23.101], [3.632, 2.714, 16.763], [1.94, 4.172, 20.888], [8.038, 9.554, 22.822], [1.678, 7.804, 23.102], [9.88, 2.283, 18.995], [8.369, 7.801, 24.63], [0.31, 7.805, 24.574], [6.925, 4.304, 23.102], [4.337, 2.106, 18.611], [5.808, 4.665, 15.117], [8.436, 2.657, 20.533], [4.743, 6.405, 19.414], [1.579, 6.059, 19.161], [8.687, 4.8, 12.317], [7.278, 0.864, 20.972], [4.766, 9.34, 19.361], [0.963, 7.948, 13.664], [8.085, 0.178, 11.972], [0.69, 8.123, 18.119], [9.287, 5.958, 16.252], [7.67, 5.306, 15.833], [0.474, 0.833, 19.54], [1.196, 9.155, 16.174], [1.871, 9.888, 19.081], [2.289, 6.249, 14.335], [2.768, 4.316, 12.853], [9.784, 0.768, 20.933], [5.248, 6.372, 14.591], [5.362, 4.26, 17.226], [0.705, 4.391, 12.937], [2.603, 5.773, 16.06], [6.205, 0.574, 17.298], [6.524, 1.074, 15.621], [9.815, 8.961, 11.878], [9.868, 6.568, 14.699], [1.018, 6.402, 16.609], [5.334, 8.314, 15.381]]}, "structure_after_r2SCAN": {"cell_angstrom": [10.5, 10.5, 30.0], "elements": "Si O Si O O Si Si O Si O O O O Si O Si O O O O Si O Si O O Si Si Si O O O O Si O O Si O O O Si O O O Si O Si O O O O O O O Si Si O O O O O O O Si Si Si O Si O O Si O O O Hf O O O Hf Hf O Hf O O O O O O O O O O Hf O O O Hf O O O Hf O O O O O Hf O O O Hf O Hf O Hf Hf O Hf O O O O O Hf Hf O Hf Hf O O O Hf O Hf Hf O O Hf O O O Hf O Hf Hf O O O O O Y O Y Mo O Mo O O O Y O O O O Mo O Mo O O O Y", "tags": "00001100011011111111101000011110101011010100110101001100111000000000110012211121221212212221111111212211222122122122121112221111221221122122211111111111111111111111111111", "positions_angstrom": [[4.75, 7.036, 8.716], [2.42, 5.132, 5.97], [0.911, 1.338, 6.235], [9.968, 1.146, 5.466], [8.049, 1.99, 15.289], [7.44, 5.783, 9.41], [4.015, 5.354, 6.348], [6.361, 6.863, 8.926], [9.177, 10.267, 5.899], [10.043, 8.16, 9.528], [5.442, 1.033, 11.886], [8.077, 5.046, 8.069], [1.848, 10.308, 13.873], [4.213, 0.447, 10.959], [6.829, 4.662, 10.42], [2.361, 10.285, 15.481], [2.666, 4.394, 10.628], [6.636, 10.191, 14.419], [4.465, 0.964, 9.451], [2.101, 8.714, 9.647], [1.559, 4.675, 9.519], [4.184, 5.686, 7.957], [3.191, 8.262, 10.785], [8.884, 2.545, 8.181], [4.571, 6.675, 5.56], [6.017, 2.934, 6.323], [1.333, 4.062, 6.564], [6.986, 1.196, 11.394], [2.468, 7.945, 12.153], [6.187, 4.306, 13.048], [4.374, 9.352, 11.004], [9.097, 10.41, 7.539], [10.262, 4.936, 11.815], [2.568, 8.235, 5.579], [2.713, 0.745, 11.454], [8.727, 3.839, 7.208], [3.862, 9.764, 15.47], [7.038, 1.062, 9.788], [7.56, 3.459, 6.118], [9.541, 7.608, 10.923], [10.188, 4.301, 6.57], [7.608, 2.582, 11.824], [1.618, 2.688, 5.729], [0.97, 7.788, 8.932], [1.384, 6.25, 9.095], [9.625, 0.099, 11.477], [4.386, 8.223, 7.656], [0.078, 4.403, 10.288], [6.209, 0.022, 7.575], [9.774, 0.614, 9.955], [0.701, 8.116, 7.397], [10.209, 9.089, 5.379], [0.221, 0.922, 12.324], [1.798, 1.052, 12.77], [6.171, 10.5, 5.945], [0.667, 1.459, 7.835], [8.27, 6.744, 10.476], [2.396, 2.361, 13.405], [4.048, 7.044, 10.154], [5.818, 1.536, 5.484], [7.659, 10.104, 5.369], [1.819, 3.884, 8.085], [4.148, 8.184, 6.033], [5.887, 1.155, 8.685], [1.2, 8.951, 6.093], [4.926, 4.071, 5.93], [9.696, 1.158, 8.425], [5.078, 9.391, 5.444], [10.481, 6.614, 11.795], [7.295, 4.149, 11.896], [1.77, 10.483, 6.105], [5.759, 2.565, 7.894], [2.4, 1.276, 16.152], [4.336, 2.627, 23.942], [0.336, 9.631, 22.354], [7.347, 4.406, 20.774], [1.79, 2.349, 18.78], [3.285, 9.747, 20.297], [7.002, 7.877, 22.839], [7.379, 9.681, 18.894], [4.339, 6.126, 23.941], [3.193, 0.878, 24.364], [10.013, 10.099, 18.543], [5.635, 7.876, 24.312], [2.61, 7.896, 20.749], [0.338, 6.129, 22.354], [5.586, 9.63, 22.356], [6.379, 7.936, 16.863], [0.383, 4.377, 24.309], [8.112, 2.627, 22.55], [8.114, 6.128, 22.549], [0.789, 4.222, 18.601], [4.451, 4.236, 20.151], [7.358, 7.898, 20.755], [7.416, 6.08, 18.821], [3.141, 5.996, 20.218], [3.648, 7.048, 16.618], [9.743, 4.533, 19.96], [8.442, 4.378, 24.362], [8.662, 6.18, 20.388], [5.584, 2.628, 22.355], [3.194, 7.878, 24.363], [1.909, 0.906, 20.754], [9.78, 7.816, 19.909], [0.333, 2.626, 22.351], [9.588, 2.626, 23.938], [3.192, 4.378, 24.366], [4.465, 0.941, 20.589], [5.634, 4.376, 24.311], [9.59, 9.626, 23.942], [7.026, 2.708, 18.923], [9.587, 6.126, 23.939], [0.386, 0.878, 24.311], [5.989, 4.581, 18.884], [1.751, 4.378, 22.838], [2.864, 9.628, 22.552], [5.967, 0.795, 19.112], [5.586, 6.127, 22.354], [2.388, 4.262, 17.147], [9.239, 7.399, 17.133], [10.0, 4.596, 17.081], [8.444, 0.879, 24.366], [4.338, 9.628, 23.94], [7.001, 0.878, 22.84], [3.672, 4.339, 15.063], [8.695, 9.512, 20.301], [6.235, 7.906, 18.71], [5.24, 2.39, 15.149], [2.861, 2.628, 22.553], [2.865, 6.126, 22.552], [3.336, 2.572, 20.17], [5.634, 0.879, 24.313], [1.751, 0.877, 22.837], [3.658, 2.757, 16.538], [2.003, 4.238, 20.643], [8.113, 9.628, 22.558], [1.753, 7.877, 22.838], [9.92, 2.326, 18.738], [8.444, 7.875, 24.365], [0.385, 7.879, 24.31], [7.0, 4.377, 22.838], [4.385, 2.166, 18.386], [5.852, 4.751, 14.971], [8.493, 2.732, 20.26], [4.806, 6.484, 19.184], [1.619, 6.121, 18.939], [8.721, 4.787, 12.277], [7.346, 0.923, 20.71], [4.83, 9.407, 19.114], [0.976, 8.041, 13.591], [8.078, 0.156, 11.962], [0.772, 8.152, 17.932], [9.343, 6.008, 16.078], [7.716, 5.385, 15.67], [0.523, 0.896, 19.302], [1.3, 9.16, 16.01], [1.931, 9.986, 18.829], [2.358, 6.331, 14.188], [2.813, 4.35, 12.756], [9.852, 0.839, 20.703], [5.263, 6.431, 14.408], [5.396, 4.334, 17.039], [0.745, 4.434, 12.928], [2.664, 5.856, 15.89], [6.261, 0.638, 17.081], [6.586, 1.147, 15.41], [9.82, 8.965, 11.868], [9.877, 6.654, 14.53], [1.039, 6.421, 16.42], [5.387, 8.405, 15.109]]}, "run_times": ["melt and quench of 2 cells with the learned potential PET-MAD, 64 runs (170 atoms): 2,051 to 5,493 s each on 4 vCPUs (AMD EPYC, Intel Xeon).", "r²SCAN relaxation, 128 runs (170 atoms): 131 to 1,350 s each on 16 vCPUs (AMD EPYC, Intel Xeon).", "HSE06 single point, 4 runs (170 atoms): 487 to 845 s each on 16 vCPUs (AMD EPYC, Intel Xeon)."]}